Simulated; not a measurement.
{"formula": "C8H12N2S2Zn2", "space_group": "Cmc2_1", "property": "band gap under pressure", "method": {"name": "r²SCAN+rVV10, from cells of slightly less and more volume with the shape and atoms relaxed, at 0 K", "program": "dft", "known_error": "In our tests of r²SCAN on nine mostly stiff crystals without moments, the gap's dE/d ln V was on average 1.0 eV from the measured one and its dE/dP 7 meV per GPa, though a soft crystal's error per GPa can be many times that."}, "notes": ["The remaining notes are on the crystal's structure and ground state.", "The gap in r²SCAN+rVV10 is typically 20 to 30% too narrow, by our tests."], "caution": "Some of these results are doubtful; see the notes after them.", "values": {"gap_slope_with_pressure_meV_per_GPa": null, "gap_slope_with_log_volume_eV": null, "least_direct_gap_slope_with_log_volume_eV": -0.18, "hydrostatic_bulk_modulus_GPa": 26.1}, "structure": {"cell": {"a": 24.661, "b": 6.468, "c": 6.16}, "sites": [["N", "8b", 0.1507, 0.2172, 0], ["H", "4a", 0, 0.1113, 0.5289], ["H", "4a", 0, 0.3711, 0.7769], ["H", "8b", 0.0868, 0.1691, 0.3414], ["H", "8b", 0.0953, 0.2656, 0.7501], ["H", "8b", 0.1082, 0.4802, 0.9147], ["H", "8b", 0.157, 0.2476, 0.1613], ["H", "8b", 0.1509, 0.0602, 0.9833], ["Zn", "8b", 0.2193, 0.3541, 0.8559], ["C", "4a", 0, 0.1675, 0.3635], ["C", "4a", 0, 0.3136, 0.9427], ["C", "8b", 0.049, 0.2005, 0.2572], ["C", "8b", 0.0494, 0.2737, 0.0444], ["C", "8b", 0.1008, 0.3131, 0.9192], ["S", "8b", 0.2048, 0.3105, 0.4867]], "relaxed_in": "r²SCAN+rVV10", "starting_structure": "a measured one from the Crystallography Open Database"}, "ground_state": {"method": "r²SCAN+rVV10", "program": "dft", "energy_above_hull_meV_per_atom": 95, "band_gap_eV": 3.44, "magnetic_order": "none"}, "notes_on_the_results": {"notes": ["With 2% less and more volume (steps of 0.02 in ln V), and the shape and atoms relaxed, the pressure changes by +0.57 and −0.48 GPa, which is a bulk modulus of 26.1 GPa. Each 1% of volume changes a by 0.09%, b by 0.64% and c by 0.27%.", "The r²SCAN+rVV10 gap changes by +13 meV when squeezed and by −22 meV when stretched. Those make no single slope. The squeezed side alone gives a dE/d ln V of −0.67 eV and the stretched side −1.11, and neither counts as a result.", "The least direct gap changes by +1 meV when squeezed and by −6 meV when stretched, so its dE/d ln V is −0.18 eV and its dE/dP is 7.0 meV per GPa. The two sides differ, so that slope is rough.", "A slope of under 1 eV in the volume is within the method's error, so even its sign is unsure."]}, "run_times": {"this_property": ["r²SCAN+rVV10 relaxation in a fixed cell, 6 runs (52 atoms, 72 k-points): from 35 s (5 steps) to 1.7 min (8 steps) on 16 vCPUs (AMD EPYC), summing to 5.6 min.", "r²SCAN+rVV10 single point with band energies, 3 runs (52 atoms, 24 k-points, bands at 32 k-points): 16 to 19 s each on 16 vCPUs, summing to 51 s.", "Together these used 1.7 vCPU-hours."]}}